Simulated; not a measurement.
{"formula": "Mg4Ir7As6", "space_group": "Im-3m", "property": "surface energy and work function", "of": {"face": "(1 0 0)", "terminations": ["Mg4Ir2, with As at 0.52 Å beneath it as cut", "As, with Ir5As4 at 1.51 Å beneath it as cut"]}, "method": {"name": "r²SCAN on a slab", "program": "dft", "known_error": "In our r²SCAN tests, work functions were 0.2 eV too low on average and up to 0.7 (37 faces of 16 crystals), and five elements' mean surface energies within 21% of measurement; compounds' are untested."}, "notes": ["The surface stress is rough: in our test on one face of a metal, it went from 0.8 to 1.9 N/m with the mesh and the thickness.", "The cut breaks 18.2 Mg–As (2.92 Å), 12.1 Mg–Ir (2.87 Å), 9.1 Ir–As (2.53 to 2.55 Å) and 6.1 Ir–Ir (2.87 Å) bonds per nm², for the two new faces together.", "The slab's two sides differ, so its energy and stress are their means, and any pair of numbers is in the order of the terminations.", "The slab is bare and stoichiometric. A learned potential (PET-OMat) chose its cut and starting positions, from which r²SCAN relaxed it, with its middle held. A reconstruction may have been missed, and no other thickness was tried.", "The values leave out spin–orbit coupling."], "structure": {"cell": {"a": 8.116}, "sites": [["Mg", "8c", 0.25, 0.25, 0.25], ["Ir", "2a", 0, 0, 0], ["Ir", "12d", 0.25, 0, 0.5], ["As", "12e", 0.3145, 0, 0]], "relaxed_in": "r²SCAN", "starting_structure": "a measured one from the Crystallography Open Database", "slab": {"atoms": 51, "thickness_A": 12.2, "surface_cell": {"a": 8.12, "b": 8.12, "gamma": 90.0}}}, "values": {"mean_surface_energy_J_per_m2": 1.34, "work_function_eV": [4.33, 4.96], "mean_tensile_surface_stress_averaged_over_directions_N_per_m": 3.0, "outer_atoms_move_out_from_slab_middle_A": [{"Mg": 0.14, "Ir": -0.07}, {"As": -0.11}]}, "ground_state": {"method": "r²SCAN", "program": "dft", "energy_above_hull_meV_per_atom": 6, "magnetic_order": "none"}, "notes_on_the_results": {"notes": ["Another cut of this face gives 1.41 J/m²."]}, "run_times": {"this_property": ["The learned potential PET-OMat, first guess at the structure, which DFT may not use (17 atoms): 9 s on 4 vCPUs (Intel Xeon).", "The learned potential PET-OMat, screening and relaxations of candidate slabs, 3 runs (at most 112 atoms): from 69 s (1 face) to 3.9 min (7 faces) on 16 vCPUs (AMD EPYC), summing to 6.3 min.", "r²SCAN relaxation in a fixed cell, 4 runs (cell with vacuum): from 55 s (51 atoms, 25 k-points, 6 steps) to 1.8 min (85 atoms, 16 k-points, 5 steps) on 16 vCPUs (AMD EPYC), summing to 5.0 min.", "r²SCAN single point, 6 runs: from 42 s (17 atoms, 784 k-points) to 88 s (51 atoms, 49 k-points, cell with vacuum) on 16 vCPUs, summing to 6.4 min.", "r²SCAN single point (17 atoms, 700 k-points): 2.3 min on 4 vCPUs (AMD EPYC).", "Together these used 4.9 vCPU-hours.", "These runs were for 4 cuts of its faces together."]}}